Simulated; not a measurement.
{"formula": "LaCrTiO6", "space_group": "P-31c", "property": "refractive index and optical absorption", "method": {"name": "r²SCAN+U by independent particles, moved to HSE06's gap, without excitons, local fields, phonons or spin–orbit coupling", "program": "dft", "known_error": "We have no test on magnets, and in our tests on 54 other crystals with direct gaps over 1.2 eV, it missed the refractive index measured below the gap by 3% on average."}, "notes": ["HSE06 can hold up moments and open a false gap in a compound that is really a metal, as many with one d electron or a mixed valence are.", "The onsets share the error of HSE06's gap. In our tests on 44 magnetic insulators of 3d metals, HSE06 missed the measured gap, mostly an edge of absorption, by 0.7 eV on average, and was usually too wide.", "Coordinates of k are in the reciprocal axes of the conventional cell.", "The remaining notes are on the crystal's structure and ground state.", "r²SCAN+U can choose the wrong magnetic order, or give one to a crystal that really has none."], "caution": "Some of these results are doubtful; see the notes after them.", "structure": {"cell": {"a": 5.046, "c": 10.311}, "sites": [["La", "2b", 0, 0, 0], ["Cr", "2c", "1/3", "2/3", 0.25], ["Ti", "2d", "2/3", "1/3", 0.25], ["O", "12i", 0.0126, 0.3864, 0.1468]], "relaxed_in": "r²SCAN+U (U = 1 eV on Cr and 1.4 eV on Ti)", "starting_structure": "a calculated one from the Open Quantum Materials Database"}, "values": {"refractive_index_at_long_wavelengths": 2.4, "electronic_permittivity": 5.76, "refractive_index_at_589_nm": 2.94, "refractive_index_at_589_nm_by_polarisation": {"across c": 3.03, "along c": 2.76}, "birefringence_at_long_wavelengths": 0.092, "birefringence_at_589_nm": 0.268, "abbe_number": null, "onset_of_direct_absorption_at_1_per_μm_eV": 2.01, "onset_above_band_gap_eV": 0.04, "onset_of_direct_absorption_at_10_per_μm_eV": 2.14, "direct_absorption_at_589_nm_per_μm": 7.6, "efficiency_of_an_ideal_solar_cell_0.5_μm_thick_by_direct_absorption_percent": 21.6}, "ground_state": {"method": "r²SCAN+U", "program": "dft", "energy_above_hull_meV_per_atom": 115, "magnetic_order": "ferromagnetic"}, "notes_on_the_results": {"notes": ["Every transition is moved up by 1.50 eV, which makes the least direct gap 2.00 eV, as in HSE06. The band gap in HSE06 is 1.97 eV, and without phonons nothing is absorbed between the two.", "The transition across r²SCAN+U's least direct gap, at a point near k = (0.32, 0.32, 0.42), is forbidden or nearly so: its Kane energy 2|p|²/m is under 0.01 eV. No transition at that point up to 3.0 eV higher has a mean Kane energy of 1 eV.", "The polarisations' onsets lie close together: their spread, from where one reaches 1 per μm to where all do, is 0.06 eV.", "Up to 9 eV, the mean ε₂, smoothed by 0.1 eV, has peaks of 2.8 at 2.4 eV, 4.7 at 3.3 eV, 4.0 at 4.4 eV and 6.4 at 6.6 eV.", "Light of 589 nm lies above the direct gap, so the index there is the real part of a complex one, which we haven't tested and which can change fast with the wavelength. The mean index doesn't rise from 656 nm to 486, where it is 2.70 and 2.15, so it has no Abbe number.", "Sunlight (AM1.5G) offers 15.2 mA/cm² above the band gap of 1.97 eV, of which a film 500 nm thick on a mirror, with no reflection at its front, absorbs 14.1. With only the radiative loss of a perfect absorber with that gap, a film's efficiency would be 21.6%. That is as uncertain as the absorption near the edge.", "The shift exceeds the gap that it corrects, so the strength of the absorption near the edge is uncertain. Where that absorption is strong, the index is uncertain too, even at long wavelengths. In a magnet one shift for all transitions is crude, and those within an ion's own shell, which colour many such crystals, are missing. r²SCAN+U misplaces the f levels of La, so the transitions from or to them are unreliable.", "The remaining notes are on the crystal's structure and ground state.", "In our tests on oxides of tetravalent or pentavalent Cr, so narrow a gap in r²SCAN with a U was typically a quarter of HSE06's. So it may be several times too narrow, though the only one that we could set against measurement was too wide."]}, "run_times": {"this_property": ["HSE06 single point with band energies (18 atoms, 32 k-points, bands at 3 k-points, spin-polarised): 45 s on 16 vCPUs (AMD EPYC).", "r²SCAN+U single point with independent-particle optics (18 atoms, 256 k-points, 169 bands, k·p interpolation between the k-points, spin-polarised): 54 s on 16 vCPUs (AMD EPYC).", "r²SCAN+U single point with independent-particle optics (18 atoms, 256 k-points, 1 k-point for the optics, 65 empty bands, spin-polarised): 28 s on 16 vCPUs (AMD EPYC).", "Together these used 34 vCPU-minutes."]}}